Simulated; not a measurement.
{"formula": "LaMgTe2", "space_group": "Amm2", "property": "Bader charges", "method": {"name": "r²SCAN+rVV10, with Bader's analysis of the density", "program": "our DFT code", "known_error": "In our tests on over 100 crystals, our DFT code's and VASP's mean charges of an element differed by 0.01 e in the median, and by about 0.3 e at most, in perchlorates, where our DFT code's match a calculation with all the electrons."}, "notes": ["Sites are numbered by element in the order of the structure's list, and are given only where an element's atoms differ by 0.05 e or more.", "A Bader charge is not an oxidation state: in a salt it's usually smaller, and in an alloy it also counts how the atoms share the space.", "Our own script averages the atoms' charges, and gives any maximum of the density on a bond between two like atoms of a non-metal or metalloid to those atoms.", "Electrons between the atoms, as in an electride, count as an atom's unless the density has a maximum there.", "The values leave out spin–orbit coupling."], "caution": "The crystal's structure or ground state is in some doubt; see the notes after the results.", "values": {"mean_charges_e": {"La": 1.53, "Mg": 1.33, "Te": -1.43}, "charges_of_unlike_sites_e": {"Te1": -1.53, "Te2": -1.33}, "mean_basin_volumes_Å3": {"La": 24.0, "Mg": 10.6, "Te": 43.6}}, "structure": {"cell": {"a": 4.493, "b": 4.273, "c": 12.684}, "sites": [["La", "2a", 0, 0, 0], ["Mg", "2b", 0.5, 0, 0.2183], ["Te", "2a", 0, 0, 0.703], ["Te", "2b", 0.5, 0, 0.4361]], "relaxed_in": "r²SCAN+rVV10", "starting_structure": "a calculated one from the Alexandria database"}, "ground_state": {"method": "r²SCAN+rVV10", "program": "our DFT code", "energy_above_hull_meV_per_atom": 52, "magnetic_order": "antiferromagnetic"}, "notes_on_the_results": {"notes": ["The remaining notes are on the crystal's structure and ground state.", "Only some starts reach its moments, and DFT often gives such a metal moments that the real one lacks, so this one's may not be real.", "The ground state's bands, in r²SCAN+rVV10, touch or overlap only slightly, and that functional can close a real gap."]}, "run_times": {"this_property": ["Our DFT code, r²SCAN+rVV10 single point with Bader charges, 2 runs (8 atoms, 880 k-points, spin-polarised): 1.7 to 2.4 min each on 16 vCPUs (Intel Xeon)."]}}